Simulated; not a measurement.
{"formula": "Hf2Pd2AlSb", "space_group": "I-42d", "property": "elastic stiffness", "method": {"name": "r²SCAN, from the stresses under strains of about 1% with the atoms relaxed, at 0 K", "program": "dft", "known_error": "In our tests of r²SCAN on semiconductors and insulators without moments, the bulk modulus was typically 6% from the measured one (167 crystals), and the shear modulus 4%, mostly too high (57)."}, "notes": ["The constants are the independent ones, in Voigt's notation, with x along a and y in the plane of a and b.", "The first three moduli are a polycrystal's, as Hill's means of Reuss's and Voigt's bounds, and they give the sound speeds and the Debye temperature. The hydrostatic bulk modulus is a single crystal's, in the limit of zero pressure. The minimum conductivity is Cahill's estimate of what vibrations alone would carry in the same solid fully disordered, at high temperature, and isn't the crystal's.", "An elastically stable crystal can still have unstable vibrations.", "The values leave out spin–orbit coupling.", "The remaining notes are on the crystal's structure and ground state.", "In an intermetallic compound, boride, carbide or silicide of a transition metal, the gap in r²SCAN can be too wide as well as too narrow."], "structure": {"cell": {"a": 6.245, "c": 12.492}, "sites": [["Hf", "8c", 0, 0, 0.2449], ["Pd", "8d", 0.2425, 0.25, 0.125], ["Al", "4a", 0, 0, 0], ["Sb", "4b", 0, 0, 0.5]], "relaxed_in": "r²SCAN", "starting_structure": "a calculated one from the Open Quantum Materials Database"}, "values": {"bulk_modulus_GPa": 134, "shear_modulus_GPa": 63.2, "young_modulus_GPa": 164, "poisson_ratio": 0.3, "elastically_stable": true, "elastic_constants_GPa": {"C11": 202, "C12": 103, "C13": 100, "C33": 198, "C44": 74.4, "C66": 73.4}, "density_g_per_cm3": 9.8, "hydrostatic_bulk_modulus_GPa": 134, "bulk_modulus_bounds_GPa": [134, 134], "shear_modulus_bounds_GPa": [62.0, 64.4], "universal_anisotropy_index": 0.19, "bulk_over_shear_modulus": 2.13, "young_moduli_along_x_y_z_GPa": [134, 134, 132], "linear_compressibilities_along_x_y_z_per_TPa": [2.43, 2.43, 2.59], "longitudinal_sound_speed_km_per_s": 4.72, "transverse_sound_speed_km_per_s": 2.54, "mean_sound_speed_km_per_s": 2.84, "debye_temperature_K": 309, "minimum_lattice_thermal_conductivity_W_per_m_K": 0.73}, "ground_state": {"method": "r²SCAN", "program": "dft", "energy_above_hull_meV_per_atom": 0, "magnetic_order": "none"}, "run_times": {"this_property": ["r²SCAN relaxation in a fixed cell for the elastic constants, 4 runs (12 atoms, 245 k-points, 4 steps): 32 to 50 s each on 16 vCPUs (AMD EPYC), summing to 2.8 min."]}}